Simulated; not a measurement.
{"formula": "K2SnBr6", "space_group": "P4/mnc", "property": "Bader charges", "method": {"name": "r²SCAN+rVV10, with Bader's analysis of the density", "program": "our DFT code", "known_error": "In our tests on over 100 crystals, our DFT code's and VASP's mean charges of an element differed by 0.01 e in the median, and by about 0.3 e at most, in perchlorates, where our DFT code's match a calculation with all the electrons."}, "notes": ["A Bader charge is not an oxidation state: in a salt it's usually smaller, and in an alloy it also counts how the atoms share the space.", "Our own script averages the atoms' charges, and gives any maximum of the density on a bond between two like atoms of a non-metal or metalloid to those atoms.", "The values leave out spin–orbit coupling.", "The remaining notes are on the crystal's structure and ground state.", "The gap of a halide in r²SCAN+rVV10 is typically 25 to 35% too narrow, by our tests."], "values": {"mean_charges_e": {"K": 0.88, "Sn": 1.79, "Br": -0.59}, "mean_basin_volumes_Å3": {"K": 22.9, "Sn": 14.4, "Br": 37.6}}, "structure": {"cell": {"a": 7.227, "c": 10.944}, "sites": [["K", "4d", 0, 0.5, 0.25], ["Sn", "2a", 0, 0, 0], ["Br", "4e", 0, 0, 0.2406], ["Br", "8h", 0.1988, 0.3016, 0]], "relaxed_in": "r²SCAN+rVV10", "starting_structure": "a calculated one from the Open Quantum Materials Database"}, "ground_state": {"method": "r²SCAN+rVV10", "program": "our DFT code", "energy_above_hull_meV_per_atom": 0, "magnetic_order": "none"}, "run_times": {"this_property": ["Our DFT code, r²SCAN+rVV10 single point with Bader charges (18 atoms, 64 k-points): 41 s on 4 vCPUs (AMD EPYC)."]}}